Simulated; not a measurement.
{"formula": "AgInHfTe3", "space_group": "Cmcm", "property": "orbital make-up of the electronic states", "method": {"name": "r²SCAN+rVV10, with Löwdin's projections of the states", "program": "our DFT code", "known_error": "In our tests on 61 crystals, our DFT code and VASP agreed within 0.05 eV on a centre and 1 point on a share nine times in ten, but another choice of orbitals often changes a share by 10 to 60% of itself, and typically moves a centre by 0.1 eV, or by 0.3 for an early metal's d and 0.7 for a metal's p."}, "notes": ["Our DFT code projects the states on free atoms' orbitals, made orthogonal by Löwdin's method, and our own script averages over energy, so counts and shares are approximate.", "A shell's centre is the mean energy of the middle 80% of its filled states, over all its element's atoms, and its marks are the means around their 10% and 90% points. Its count includes its share of the bonds, so a formally empty shell has one too.", "The shares of the highest filled and the lowest empty state are means over any states that are degenerate with them. Those within 0.3 eV can differ, since a flatter band nearby can outweigh that state.", "The rest of the states lies in shells that aren't named, such as most elements' outer s, or in no orbital, as between the atoms. Most metals' empty p shells aren't projected on, so their neighbours' counts and shares take in part of that weight.", "These states are calculated without spin–orbit coupling, which would split Hf 5d, In 5p and Te 5p, and could mix or swap the make-up of the band edges.", "The remaining notes are on the crystal's structure and ground state.", "The ground state's two gaps alone don't show whether spin–orbit coupling has inverted the bands.", "r²SCAN+rVV10 puts Cu's and Ag's filled d levels too high, so such a compound's gap is typically 0.6 to 1.1 eV too narrow, and can close."], "structure": {"cell": {"a": 4.139, "b": 14.832, "c": 11.01}, "sites": [["Ag", "4c", 0, 0.4539, 0.25], ["In", "4c", 0, 0.7539, 0.25], ["Hf", "4a", 0, 0, 0], ["Te", "4c", 0, 0.0776, 0.25], ["Te", "8f", 0, 0.3628, 0.036]], "relaxed_in": "r²SCAN+rVV10", "starting_structure": "a calculated one from the Open Quantum Materials Database"}, "values": {"filled_shells": {"Ag 4d": {"electrons_per_atom": 9.8, "centre_eV": -5.07, "lower_mark_eV": -5.8, "upper_mark_eV": -3.3}, "In 5s": {"electrons_per_atom": 1.9, "centre_eV": -3.96, "lower_mark_eV": -6.3, "upper_mark_eV": -1.0}, "In 5p": {"electrons_per_atom": 1.2, "centre_eV": null, "lower_mark_eV": null, "upper_mark_eV": -1.6}, "Hf 5d": {"electrons_per_atom": 2.8, "centre_eV": null, "lower_mark_eV": null, "upper_mark_eV": -1.3}, "Te 5s": {"electrons_per_atom": 1.8, "centre_eV": -11.66, "lower_mark_eV": -12.3, "upper_mark_eV": -8.0}, "Te 5p": {"electrons_per_atom": 4.5, "centre_eV": -3.15, "lower_mark_eV": -5.7, "upper_mark_eV": -1.1}}, "shares_within_0.3_eV_of_the_valence_band_top_percent": {"Te 5p": 63, "In 5s": 13, "Hf 5d": 11, "Ag 4d": 6, "In 5p": 3, "Te 5s": 1, "the rest": 2}, "shares_within_0.3_eV_of_the_conduction_band_bottom_percent": {"Hf 5d": 69, "In 5p": 10, "Te 5p": 10, "Te 5s": 1, "Ag 4d": 1, "In 5s": 1, "the rest": 8}, "shares_of_the_highest_filled_state_percent": {"Te 5p": 54, "In 5s": 32, "Ag 4d": 8, "In 5p": 2, "Te 5s": 1, "the rest": 3}, "shares_of_the_lowest_empty_state_percent": {"Hf 5d": 63, "In 5p": 25, "Te 5p": 2, "Ag 4d": 1, "the rest": 8}}, "ground_state": {"method": "r²SCAN+rVV10", "program": "our DFT code", "energy_above_hull_meV_per_atom": 111, "magnetic_order": "none"}, "notes_on_the_results": {"notes": ["Part of In 5p lies far down, among the s bands, which pull its lower mark down to −11.9 eV, and can pull its centre too, which comes out at −4.92 eV, so neither is given as a value.", "Part of Hf 5d lies far down, among the s bands, which pull its lower mark down to −8.7 eV, and can pull its centre too, which comes out at −3.24 eV, so neither is given as a value.", "Energies are from the valence-band top, and states are counted down to −12 eV, or −17 for In 5s, In 5p, Hf 5d, Te 5s and Te 5p. A shell may have gaps between its marks, so its centre is a mean and needn't be a level. Weight in a distant band can pull a mark far out, and the centre too."]}, "run_times": {"this_property": ["Our DFT code, r²SCAN+rVV10 single point with density of states (12 atoms, 192 k-points, 980-point k-mesh for the density of states): 46 s on 16 vCPUs (AMD EPYC)."]}}